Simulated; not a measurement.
{"subject": "Segregation of Ru in place of W to the coincidence interface of tetragonal WSi2(110) with Ti-terminated TiN(111)", "series": ["Guests in place of W at the coincidence interface of tetragonal WSi2(110) with Ti-terminated TiN(111), in which the guest changes", "Ru in place of W at the interfaces of WSi2 (C11b), in which the other material or the faces that meet changes"], "method": "Plane-wave PAW r²SCAN, at a cutoff of 510 eV, with no spin–orbit coupling, zero-point energy or entropy. The periodic cell has 135 sites and one guest for every 0.71 nm² of the interface, 9.0 Å from its images. Its size is fixed, and its second interface, whose atoms are held, is 13.6 Å away across the WSi2. The learned potential PET-MAD proposed forms at the interface from 38 starts. r²SCAN relaxed 6 of those forms, mostly the likeliest to be lowest. The perfect crystal, in a cell of 81 sites, was searched likewise. Throughout, the perfect crystal included, the guest replaces one W atom. It may prefer another sort of site, which isn't compared here. A guest beside a vacancy wasn't tried, and a large one may lie lower there. Nor was it tried on the sites of the TiN or inside that, where it may lie lower. Relaxations ran to 0.015 eV/Å, looser than the program's default, on 6 k-points with a Gaussian smearing of 0.25 eV. Each energy is a single point on 35 k-points, at a smearing of 0.15 eV, with a search for lower electronic states, extrapolated to no smearing. In those the program solves a few k-points and interpolates to the rest, which isn't its default, and the search's trials take a coarser mesh. The other cells' meshes are about as dense. The other methods are such single points on r²SCAN's lowest structures, scaled to their own volume of WSi2: PBEsol (480 eV, lengths × 0.9988) and RPBE (480 eV, lengths × 1.011). Neighbours are an element's atoms up to 1.25 times as far as its nearest. A segregation energy is a form's energy less that of the guest's lowest form in the perfect crystal, so a negative one means that the interface binds it. The perfect crystal's lowest form was also relaxed in r²SCAN in a cell of 432 sites. That changes its lowest energy by -0.08 eV in r²SCAN, -0.04 eV in PBEsol and -0.03 eV in RPBE, and the segregation energies count from there. Whether the guest would dissolve or precipitate isn't tested.", "known_errors": "In our tests on 6 cases at interfaces, twice the area moved the lowest segregation energy by 0.04 eV on average (8% of the mean size, and at most 0.11 eV), and the change in the work of separation by 0.07 eV on average (8% of the mean size, and at most 0.18 eV). Harder searches on other potentials found a form over 0.05 eV lower, in the bulk or at the interface, in none of 20 random cases, and on the faces in 4 of 20. None of those tests had a compound wire or SiO2. In MoSi2 and WSi2 a defect's energy can converge slowly with the cell's size. So a weak binding's sign may differ at a lower coverage. ", "lab_check": "Too few measurements could be compared to pass or fail our segregation energies at interfaces. Against the only one, a loosely measured enthalpy at Al's interface with Al₂O₃, r²SCAN bound the guest too weakly, by 57% of the measured size.", "clean_interface": {"method": "r²SCAN", "surface_cells_of_wire_and_partner": [4, 9], "angle_between_their_shortest_lattice_vectors_deg": 0.2, "wire_strain_percent": 0, "partner_principal_strains_percent": [1.2, 0.4], "wire_thickness_A": 13.6, "partner_thickness_A": 9.6, "wire_atoms_in_a_full_layer": 12, "wire_atoms_added_at_the_interface": 0, "wires_outer_layers": [{"atoms": 12, "spacing_from_the_partners_first_layer_A": 2.34}], "pairs_across_the_interface": {"Si-N": {"shortest_A": 3.49}, "Si-Ti": {"shortest_A": 2.46, "within_3.25_A": {"pairs_per_nm2": 19.7, "mean_A": 2.66}}, "W-N": {"shortest_A": 3.62}, "W-Ti": {"shortest_A": 2.55, "within_3.86_A": {"pairs_per_nm2": 26.8, "mean_A": 3.32}}}, "work_of_separation_J_m2": 4.49, "work_of_parting_one_layer_within_the_wire_J_m2": 4.3, "found_by": "learned potentials' searches over translations and the number of the wire's formula units, with the lowest forms relaxed in r²SCAN. The orientation and termination were chosen, and the interface was kept sharp."}, "in_the_perfect_crystal": [{"form": "in place of W", "r²SCAN": {"site_without_the_guest": {"neighbours": "10 Si at a mean 2.61 Å and 4 W at a mean 3.21 Å", "Voronoi_volume_A3": 13.4}, "guest_to_neighbours_A": {"Si": [2.62, 2.62, 2.62, 2.62, 2.62, 2.62, 2.62, 2.62, 2.62, 2.62], "W": [3.2, 3.2, 3.2, 3.2]}, "guest_Voronoi_volume_A3": 13.5, "largest_move_of_the_host_A": 0.01, "guest_Bader_charge_e": -0.66, "guest_Hirshfeld_moment_muB": 0.0}, "PBEsol": {"guest_Hirshfeld_moment_muB": 0.0}, "RPBE": {"guest_Hirshfeld_moment_muB": 0.0}}], "at_the_interface": [{"form": "in place of W, 1.2 Å from the plane (the roomiest site)", "such_places_per_nm2": 1.41, "r²SCAN": {"site_without_the_guest": {"neighbours": "1 Ti at a mean 2.55 Å, 8 Si at a mean 2.64 Å and 2 W at a mean 3.21 Å", "Voronoi_volume_A3": 14.5}, "guest_to_neighbours_A": {"Si": [2.39, 2.39, 2.6, 2.6, 2.61, 2.66, 2.66, 2.68], "Ti": [2.61], "W": [3.03, 3.04]}, "guest_Voronoi_volume_A3": 13.3, "largest_move_of_the_host_A": 0.23, "guest_Bader_charge_e": -1.11, "guest_Hirshfeld_moment_muB": 0.0, "segregation_energy_eV": -1.24}, "PBEsol": {"guest_Hirshfeld_moment_muB": 0.0}, "RPBE": {"guest_Hirshfeld_moment_muB": 0.0}}, {"form": "in place of W, 1.2 Å from the plane", "such_places_per_nm2": 1.41, "r²SCAN": {"site_without_the_guest": {"neighbours": "8 Si at a mean 2.58 Å, 4 Ti at a mean 3.19 Å and 2 W at a mean 3.16 Å", "Voronoi_volume_A3": 14.0}, "guest_to_neighbours_A": {"Si": [2.49, 2.49, 2.56, 2.56, 2.58, 2.58, 2.58, 2.59], "Ti": [2.99, 2.99, 3.6, 3.63], "W": [3.06, 3.06]}, "guest_Voronoi_volume_A3": 13.9, "largest_move_of_the_host_A": 0.04, "guest_Bader_charge_e": -1.03, "guest_Hirshfeld_moment_muB": 0.0, "segregation_energy_eV": -0.95}}, {"form": "in place of W, 1.2 Å from the plane", "such_places_per_nm2": 2.82, "r²SCAN": {"site_without_the_guest": {"neighbours": "8 Si at a mean 2.60 Å, 4 Ti at a mean 3.14 Å and 2 W at a mean 3.20 Å", "Voronoi_volume_A3": 14.1}, "guest_to_neighbours_A": {"Si": [2.49, 2.49, 2.57, 2.59, 2.6, 2.61, 2.63, 2.65], "Ti": [2.92, 2.93, 3.55, 3.57], "W": [3.12, 3.12]}, "guest_Voronoi_volume_A3": 14.0, "largest_move_of_the_host_A": 0.04, "guest_Bader_charge_e": -1.04, "guest_Hirshfeld_moment_muB": 0.0, "segregation_energy_eV": -0.89}}, {"form": "in place of W, 3.4 Å from the plane", "such_places_per_nm2": 2.82, "r²SCAN": {"site_without_the_guest": {"neighbours": "10 Si at a mean 2.62 Å and 4 W at a mean 3.20 Å", "Voronoi_volume_A3": 13.6}, "guest_to_neighbours_A": {"Si": [2.56, 2.56, 2.6, 2.61, 2.62, 2.62, 2.62, 2.62, 2.79, 2.85], "W": [3.14, 3.15, 3.17, 3.19]}, "guest_Voronoi_volume_A3": 13.7, "largest_move_of_the_host_A": 0.11, "guest_Bader_charge_e": -0.62, "guest_Hirshfeld_moment_muB": 0.0, "segregation_energy_eV": -0.38}}, {"form": "in place of W, 3.5 Å from the plane (the tightest site)", "such_places_per_nm2": 1.41, "r²SCAN": {"site_without_the_guest": {"neighbours": "10 Si at a mean 2.60 Å and 4 W at a mean 3.20 Å", "Voronoi_volume_A3": 13.3}, "guest_to_neighbours_A": {"Si": [2.44, 2.58, 2.58, 2.61, 2.63, 2.63, 2.64, 2.64, 2.65, 2.79], "W": [3.15, 3.15, 3.18, 3.18]}, "guest_Voronoi_volume_A3": 13.4, "largest_move_of_the_host_A": 0.07, "guest_Bader_charge_e": -0.71, "guest_Hirshfeld_moment_muB": 0.0, "segregation_energy_eV": -0.27}}, {"form": "in place of W, 3.5 Å from the plane", "such_places_per_nm2": 1.41, "r²SCAN": {"site_without_the_guest": {"neighbours": "10 Si at a mean 2.61 Å and 4 W at a mean 3.20 Å", "Voronoi_volume_A3": 13.3}, "guest_to_neighbours_A": {"Si": [2.46, 2.58, 2.59, 2.61, 2.63, 2.63, 2.64, 2.64, 2.64, 2.79], "W": [3.15, 3.15, 3.17, 3.17]}, "guest_Voronoi_volume_A3": 13.4, "largest_move_of_the_host_A": 0.08, "guest_Bader_charge_e": -0.69, "guest_Hirshfeld_moment_muB": 0.0, "segregation_energy_eV": -0.25}}], "lowest_form": {"segregation_energy_eV": {"r²SCAN": -1.24, "PBEsol": -1.21, "RPBE": -1.19}, "agreement": "The methods agree on the sign. In r²SCAN, PBEsol and RPBE the interface binds the guest. They span 0.05 eV, or 4% of the largest."}, "cohesion": {"method": "The cell is parted between its two materials by 13 Å of vacuum, with a dipole correction, and relaxed. The change in the work of separation is the guest's energy on the faces less that in its lowest form at the interface (Rice and Wang's measure), so a positive one strengthens it and a negative one embrittles it. This is ideal brittle parting, with no plasticity, and it matters only as far as the guest gathers there. r²SCAN relaxed 2 of the potential's forms on the faces. The two materials stay joined at the cell's second interface.", "lab_check": "This sort missed its lab check, of the sign of a guest's effect on adhesion. With the guest in the lowest form that counted on either face, r²SCAN (in some cases r²SCAN+rVV10) had the right sign in 12 of 13 cases where it lowers a measured adhesion, and in 6 of 11 where it raises one (3 of 11 before we found values on oxides' faces unsound, and stopped counting them). With the guest kept on the wire's face those were 9 of 13 and 9 of 11. Most of the measurements are loose, and a bare face can be far more reactive than a real one.", "doubts": ["Some of these results are doubtful; see the notes after them."], "with_the_guest_on_the_face_of_the_wire": {"form": "in place of W, 0.3 Å beneath the outermost plane of the face of WSi2, though open to the vacuum", "r²SCAN": {"site_without_the_guest": {"neighbours": "8 Si at a mean 2.58 Å and 2 W at a mean 3.15 Å"}, "guest_to_neighbours_A": {"Si": [2.38, 2.38, 2.58, 2.58, 2.58, 2.58, 2.65, 2.65], "W": [3.05, 3.05]}, "largest_move_of_the_host_A": 0.04, "guest_Bader_charge_e": -0.97, "guest_Hirshfeld_moment_muB": 0.0, "change_in_work_function_eV": 0.19, "segregation_energy_eV": -2.24}, "PBEsol": {"guest_Hirshfeld_moment_muB": 0.0}, "RPBE": {"guest_Hirshfeld_moment_muB": 0.0}, "change_in_work_of_separation_eV_per_guest": {"r²SCAN": -1.0, "PBEsol": -0.92, "RPBE": -0.87}, "at_this_coverage": {"r²SCAN": {"J_m2": -0.23, "percent_of_the_clean_work": -5.0}}, "agreement": "The methods agree on the sign. In r²SCAN, PBEsol and RPBE it lowers the work of separation of the interface. They span 0.13 eV, or 13% of the largest."}, "with_the_guest_on_the_face_of_the_other_material": {"form": "1.8 Å beyond the outermost plane of the face of TiN, with one W site left empty on the other face", "r²SCAN": {"site_without_the_guest": {"neighbours": "8 Si at a mean 2.58 Å and 2 W at a mean 3.15 Å"}, "guest_to_neighbours_A": {"Ti": [2.38, 2.39, 2.4]}, "largest_move_of_the_host_A": 0.12, "guest_Bader_charge_e": -1.21, "guest_Hirshfeld_moment_muB": 0.11, "change_in_work_function_eV": -0.24, "segregation_energy_eV": 1.03}, "PBEsol": {"guest_Hirshfeld_moment_muB": 0.04}, "RPBE": {"guest_Hirshfeld_moment_muB": 0.07}, "change_in_work_of_separation_eV_per_guest": {"r²SCAN": 2.27, "PBEsol": 2.37, "RPBE": 1.92}, "at_this_coverage": {"r²SCAN": {"J_m2": 0.51, "percent_of_the_clean_work": 11.4}}, "agreement": "The methods agree on the sign. In r²SCAN, PBEsol and RPBE it raises the work of this parting, which isn't the easiest. They span 0.45 eV, or 19% of the largest."}, "notes_on_the_results": {"doubts": ["In r²SCAN, PBEsol and RPBE, on the faces, the cell without the guest is magnetic, and the guest can change its moments.", "The clean WSi2 parts more easily within itself, so this isn't where the joint would break, and its own atoms may also gain by staying on the other face."]}}, "structure": {"about": "The lowest form at the interface, relaxed in r²SCAN, in Å, from the guest outwards. The interface is normal to z.", "cell": [[9.029, 0.0, 0.0], [4.46, 7.851, 0.0], [1.113, 0.648, 23.214]], "atoms": "Ru 0.00 0.00 0.00; Si 1.12 0.66 -2.00; Si -1.13 -0.65 -2.00; Si 0.04 -2.57 0.40; Si -2.21 1.30 0.40; Ti -0.01 0.01 2.61; Si 2.23 1.30 0.40; Si 2.26 -1.34 0.41; Si -0.05 2.63 0.41; Si -2.29 -1.33 0.42; W 1.14 -1.97 -2.00; W -1.15 1.97 -2.00; Si 3.38 -0.65 -1.96; Si -1.11 -3.26 -1.96; Si 1.10 3.26 -1.96; Si -3.39 0.65 -1.96; Ti 3.00 0.00 2.62; Ti 1.48 2.62 2.62; Ti -1.50 -2.61 2.63; Ti -3.02 -0.01 2.63; Ti 1.53 -2.61 2.65; Ti -1.52 2.63 2.65; N 1.49 -0.86 3.77; N -1.50 -0.87 3.77; N -0.02 1.74 3.77; W 0.00 0.00 -4.27; W 3.34 1.95 -1.99; W -3.35 -1.95 -1.99; W 4.51 0.01 0.25; W 2.23 3.92 0.25; Si 2.25 -1.31 -4.26; Si 0.02 -2.61 -4.26; Si -0.03 2.61 -4.26; Si -2.26 1.31 -4.26; Si -2.26 -1.31 -4.27; Si 2.25 1.32 -4.28; N 2.98 1.74 3.76; N 0.01 -3.48 3.75; N -3.03 1.74 3.75; Si 4.51 2.63 0.09; Si -4.52 -2.63 0.07; Ti 1.49 0.87 4.96; Ti 0.00 -1.74 4.97; Ti -1.52 0.87 4.97; Ti 4.47 2.61 2.56; Ti -4.49 -2.61 2.54; N -2.99 -3.49 3.76; N -4.52 -0.87 3.76; Ti -3.01 -1.74 4.96; Ti 3.02 -1.75 4.97; Ti -0.04 3.49 4.97; W -2.23 -3.92 -4.26; W -4.52 0.00 -4.26; N -0.01 0.00 6.22; Si -1.11 -0.64 -6.53; Si 1.12 0.66 -6.53; Si 4.48 2.61 -4.27; Si -4.49 -2.61 -4.26; Ti 4.50 0.88 4.93; Ti 2.98 3.49 4.93; Si 5.63 3.28 -2.02; Si -5.65 -3.28 -2.03; N 3.00 -0.01 6.20; N 1.47 2.62 6.20; N -1.51 -2.61 6.20; N -3.02 -0.01 6.20; N 1.52 -2.61 6.20; N -1.52 2.62 6.20; W 1.14 -1.96 -6.54; W -1.15 1.97 -6.54; Si 3.39 -0.64 -6.54; Si 1.12 3.27 -6.54; Si -1.12 -3.28 -6.54; Si -3.41 0.66 -6.54; W -3.37 -1.96 -6.53; W 3.37 1.96 -6.54; Ti -1.50 -0.87 7.48; Ti 1.50 -0.87 7.49; Ti -0.02 1.74 7.49; W 6.73 3.92 0.24; N -6.00 -3.48 3.77; N 4.48 2.62 6.17; N -4.51 -2.62 6.21; Ti 2.97 1.73 7.41; Ti 0.02 -3.47 7.41; Ti -3.01 1.74 7.41; Ti 5.98 3.49 4.94; Ti -2.99 -3.49 7.44; Ti -4.51 -0.87 7.44; W 0.01 0.01 -8.79; N 1.50 0.88 8.66; N 0.00 -1.75 8.66; N -1.52 0.87 8.66; W -6.75 -3.92 -4.28; Si -2.27 -1.31 -8.77; Si 2.26 -1.30 -8.83; Si 0.02 -2.62 -8.82; Si -0.02 2.62 -8.83; Si -2.27 1.31 -8.82; Si 5.62 3.27 -6.53; Si -5.64 -3.28 -6.53; Si 2.25 1.32 -8.87; N -3.01 -1.75 8.66; N 3.01 -1.74 8.67; N -0.03 3.49 8.67; N 4.50 0.85 8.60; N 2.96 3.50 8.60; Ti 0.01 0.01 9.87; W -2.23 -3.93 -8.82; W -4.52 0.01 -8.82; Si -4.48 -2.60 -8.76; Ti -6.01 -3.49 7.45; Ti -1.49 -2.63 9.77; Ti -3.03 0.01 9.77; Ti 3.01 0.02 9.82; Ti 1.50 2.61 9.82; Ti 1.50 -2.64 9.81; Ti -1.56 2.62 9.81; Si 4.49 2.62 -8.87; Ti 4.48 2.61 9.56; Si -1.15 -0.66 -10.88; N 6.00 3.50 8.59; Ti -4.52 -2.63 9.89; Si 1.09 0.64 -11.16; W 1.13 -1.95 -11.04; W -1.15 1.96 -11.04; Si -1.14 -3.24 -11.16; Si -3.39 0.62 -11.16; W -3.37 -1.95 -11.02; Si 3.42 -0.72 -11.19; Si 1.06 3.33 -11.19; W 3.37 1.97 -11.10; W -6.76 -3.93 -8.79; Si -5.60 -3.26 -10.86; Si 5.68 3.31 -11.18"}, "run_times": ["relaxations with the learned potential PET-MAD, which propose the guest's sites, 3 runs (81 to 135 atoms): 74 to 161 s each on 16 vCPUs (AMD EPYC, Intel Xeon).", "r²SCAN relaxation, 11 runs (81 to 135 atoms): 44 to 565 s each on 8 vCPUs (AMD EPYC, AMD EPYC 9755, Intel Xeon).", "r²SCAN single point, with a search for lower electronic states, in the DFT code, 4 runs (81 atoms): 234 to 464 s each on 8 vCPUs (AMD EPYC).", "PBEsol stresses of the perfect crystal, for its lattice, in the DFT code (3 atoms): 22 s on 16 vCPUs (AMD EPYC).", "PBEsol single point, with a search for lower electronic states, in the DFT code, 4 runs (81 atoms): 102 to 363 s each on 8 vCPUs (AMD EPYC, Intel Xeon).", "RPBE stresses of the perfect crystal, for its lattice, in the DFT code (3 atoms): 25 s on 16 vCPUs (AMD EPYC).", "RPBE single point, with a search for lower electronic states, in the DFT code, 4 runs (81 atoms): 169 to 335 s each on 8 vCPUs (AMD EPYC, Intel Xeon Platinum 8259CL).", "r²SCAN single point, with a search for lower electronic states, in the DFT code, 7 runs (135 atoms): 457 to 930 s each on 16 vCPUs (AMD EPYC, Intel Xeon).", "PBEsol single point, with a search for lower electronic states, in the DFT code, 2 runs (135 atoms): 348 to 356 s each on 16 vCPUs (AMD EPYC).", "RPBE single point, with a search for lower electronic states, in the DFT code, 2 runs (135 atoms): 257 to 429 s each on 16 vCPUs (AMD EPYC, Intel Xeon).", "r²SCAN relaxation, 3 runs (135 atoms): 1,489 to 4,689 s each on 16 vCPUs (AMD EPYC, Intel Xeon).", "r²SCAN relaxation, 2 runs (135 to 432 atoms): 25 to 49 s each on one H100.", "r²SCAN single point, with a search for lower electronic states, in the DFT code (135 atoms): 134 s on one H200.", "r²SCAN single point, with a search for lower electronic states, in the DFT code, in which at least one calculation stopped for want of memory, 2 runs: 173 to 289 s each on 16 vCPUs (Intel Xeon).", "r²SCAN single point, with a search for lower electronic states, in the DFT code, 4 runs (135 to 432 atoms): 64 to 159 s each on one H100.", "PBEsol single point, with a search for lower electronic states, in the DFT code, 4 runs (135 to 432 atoms): 31 to 59 s each on one H100.", "PBEsol single point, with a search for lower electronic states, in the DFT code (135 atoms): 50 s on one H200.", "RPBE single point, with a search for lower electronic states, in the DFT code, 4 runs (135 to 432 atoms): 33 to 69 s each on one H100.", "RPBE single point, with a search for lower electronic states, in the DFT code (135 atoms): 58 s on one H200."]}